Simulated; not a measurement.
{"material": "amorphous Al₅₇Si₂₆B₁₀Y₇ oxide", "family": "silicate glasses and oxynitrides", "design": {"base": "Al", "second": "Si", "second_percent": 26, "third": "Y", "third_percent": 7, "fourth": "B", "fourth_percent": 10, "nitrogen": 0}, "nominal_atomic_percent": {"Al": 21.67, "B": 3.8, "O": 61.98, "Si": 9.89, "Y": 2.66}, "method": "One cell of this glass, which learned potentials quenched from the melt and DFT then relaxed. One cell's values scatter about the glass's. Springs kept the hot anions from pairing. So fast a quench leaves more disorder than a real glass has, and the composition may really crystallise or unmix. VASP then calculated the cells in r²SCAN+rVV10 at one k-point, without spin. A cell counts as relaxed if no force is over 0.15 eV/Å. A learned potential proposes how the ions follow a strain or a field, and directions in which it slides are pinned. That can leave one cell's modulus a fifth too high. The moduli are Voigt's averages, an upper bound. Neighbours are counted within 1.32 times the cation's usual distance to its three nearest anions, and their means are over the cations. The mean bond length averages each kind of bond's median. The formation energy is from the elements' crystals and molecules, whose runs had their own cutoff and k-meshes, with no correction. The electrons' responses are plain r²SCAN's. The spectrum is of independent electrons on a finer mesh, with the empty bands raised by HSE06's shift. Tauc's line is fitted where α is 30,000 to 200,000 per cm, and no gap is given where it ends well below the cells' lowest transitions. The index is at 633 nm, from ε∞ in a finite field, with that spectrum's dispersion.", "check_against_measurements": {"summary": "Against measurements on dense films and bulk glasses of oxides and oxynitrides, this method's mean error, and its root-mean-square error in a change, were: density 1% low and 5% (45 cases); Young's modulus 18% low and 21% (29 cases); index 1% high and 3% (34 cases); dielectric constant κ 3% low and 37% (76 cases); Tauc gap 13% low and 23% (31 cases, and 1 with no value). Over amorphous materials of all sorts, they were 1% high and 2% for 50 bond lengths, and 1% high and 13% for 53 coordination numbers. No formation energy or thermal conductivity was compared.", "properties": {"density": {"bar": "met", "least_change_taken_as_resolved": "12%"}, "Young's modulus": {"bar": "missed, with an error in a change of 21% (23% among films), against a bar of 11% and 64% for predicting no change", "least_change_taken_as_resolved": "26%"}, "refractive index": {"bar": "missed, with an error in a change of 4.1% among films, against a bar of 3.5% and 19% for predicting no change", "least_change_taken_as_resolved": "7%"}, "dielectric constant κ": {"bar": "missed, with an error in a change of 37% (45% among films), against a bar of 15% and 90% for predicting no change", "least_change_taken_as_resolved": "57%"}, "Tauc gap": {"bar": "missed, with an error in a change of 23%, against a bar of 9% and 39% for predicting no change", "least_change_taken_as_resolved": "26%"}, "mean bond length": {"bar": "missed, with an error in a change of 2.7% among films, against a bar of 2% and 22% for predicting no change", "least_change_taken_as_resolved": "4%"}, "mean coordination number": {"bar": "missed, with an error in a change of 13% (15% among films), against a bar of 10% and 69% for predicting no change", "least_change_taken_as_resolved": "17%"}}}, "atoms_in_the_cell": {"Al": 22, "B": 4, "O": 62, "Si": 10, "Y": 2}, "density_g_per_cm3": 2.913, "youngs_modulus_gpa": 106.633, "mean_coordination": 4.316, "mean_bond_length_angstrom": 1.785, "formation_energy_ev_per_atom": -3.086, "bulk_modulus_gpa": 77.089, "shear_modulus_gpa": 41.999, "failures": [], "structure_from_the_learned_potential": {"cubic_cell_side_angstrom": 10.623, "positions_angstrom": {"Al": [[8.009, 9.855, 4.836], [4.446, 0.756, 2.255], [1.689, 1.557, 2.22], [6.201, 8.911, 2.754], [9.47, 3.314, 0.528], [8.466, 0.369, 8.881], [9.903, 6.562, 1.177], [2.408, 3.967, 6.696], [9.984, 3.405, 7.966], [7.886, 0.748, 1.817], [1.945, 8.864, 5.806], [6.655, 3.128, 1.226], [7.008, 3.851, 4.932], [3.964, 2.044, 10.06], [9.595, 4.896, 3.259], [4.6, 4.954, 5.17], [1.604, 4.173, 9.507], [7.286, 7.997, 0.644], [7.074, 5.453, 7.569], [10.408, 7.559, 4.28], [4.695, 1.87, 5.6], [4.161, 8.463, 0.874]], "B": [[9.896, 0.94, 3.964], [6.609, 3.494, 9.5], [3.186, 0.222, 4.228], [5.809, 5.821, 2.52]], "O": [[5.332, 9.074, 7.99], [3.291, 2.46, 6.442], [6.461, 7.158, 2.162], [3.421, 1.501, 1.019], [8.743, 7.298, 0.186], [9.089, 1.816, 7.839], [2.737, 7.56, 6.633], [1.282, 8.282, 4.356], [0.828, 8.405, 9.407], [2.685, 4.59, 4.984], [6.418, 6.598, 8.703], [4.014, 5.254, 6.846], [3.87, 7.041, 8.914], [5.231, 5.943, 3.764], [9.638, 6.732, 2.913], [4.115, 0.668, 8.909], [6.759, 0.426, 9.012], [4.431, 0.888, 4.122], [7.436, 9.527, 1.621], [0.398, 9.967, 0.91], [10.039, 1.186, 5.324], [2.804, 9.217, 0.212], [6.049, 4.715, 1.812], [2.418, 2.963, 2.937], [2.638, 0.177, 2.986], [5.653, 8.243, 10.47], [7.987, 6.904, 6.77], [10.462, 3.745, 9.623], [8.578, 0.427, 3.554], [6.541, 3.909, 8.253], [5.448, 0.796, 6.689], [9.08, 4.873, 7.501], [9.806, 4.803, 1.43], [9.058, 8.52, 4.762], [2.087, 5.093, 0.233], [0.442, 2.048, 0.867], [4.767, 9.574, 2.096], [2.787, 10.393, 5.439], [0.228, 1.061, 3.112], [7.732, 3.595, 10.328], [0.615, 0.674, 9.233], [0.939, 9.648, 7.077], [0.873, 3.107, 7.142], [7.949, 4.776, 3.806], [1.946, 5.274, 8.052], [9.213, 9.499, 8.473], [5.329, 3.317, 4.79], [8.351, 2.522, 1.773], [0.998, 7.326, 1.069], [6.551, 8.967, 4.403], [10.483, 7.317, 7.489], [2.666, 2.835, 9.208], [0.219, 3.958, 3.97], [6.412, 5.241, 5.9], [3.667, 6.914, 1.431], [1.843, 5.598, 2.804], [7.954, 2.704, 5.695], [7.937, 0.073, 6.329], [8.963, 0.727, 0.003], [5.541, 2.95, 10.275], [9.971, 6.105, 5.271], [6.139, 1.428, 1.883]], "Si": [[5.351, 7.736, 8.894], [1.77, 4.21, 3.664], [1.289, 8.792, 0.24], [8.724, 1.453, 6.25], [3.115, 6.393, 7.626], [5.454, 0.099, 8.12], [2.271, 6.159, 1.376], [9.486, 6.311, 6.792], [0.008, 0.696, 0.066], [10.602, 8.818, 8.108]], "Y": [[2.041, 1.074, 7.648], [7.484, 6.852, 4.639]]}}, "structure_relaxed_by_dft": {"cubic_cell_side_angstrom": 10.597, "positions_angstrom": {"Al": [[7.992, 9.832, 4.833], [4.431, 0.763, 2.238], [1.697, 1.564, 2.199], [6.185, 8.905, 2.749], [9.447, 3.31, 0.534], [8.437, 0.366, 8.858], [9.884, 6.544, 1.168], [2.413, 3.955, 6.705], [9.96, 3.397, 7.953], [7.87, 0.75, 1.815], [1.941, 8.838, 5.788], [6.629, 3.126, 1.231], [6.984, 3.84, 4.909], [3.952, 2.037, 10.021], [9.567, 4.893, 3.261], [4.576, 4.946, 5.16], [1.603, 4.169, 9.5], [7.277, 7.978, 0.643], [7.058, 5.428, 7.548], [10.38, 7.543, 4.261], [4.689, 1.861, 5.58], [4.157, 8.452, 0.868]], "B": [[9.885, 0.943, 3.956], [6.593, 3.478, 9.472], [3.182, 0.215, 4.214], [5.772, 5.814, 2.507]], "O": [[5.326, 9.037, 7.956], [3.289, 2.45, 6.422], [6.444, 7.15, 2.158], [3.394, 1.497, 1.002], [8.733, 7.281, 0.167], [9.066, 1.816, 7.834], [2.745, 7.549, 6.621], [1.291, 8.249, 4.336], [0.826, 8.354, 9.382], [2.673, 4.583, 4.991], [6.4, 6.561, 8.691], [4.001, 5.235, 6.849], [3.854, 7.024, 8.916], [5.2, 5.94, 3.759], [9.606, 6.726, 2.896], [4.094, 0.657, 8.874], [6.732, 0.419, 9.001], [4.434, 0.88, 4.105], [7.427, 9.509, 1.618], [0.389, 9.933, 0.905], [10.029, 1.188, 5.322], [2.804, 9.196, 0.192], [5.991, 4.706, 1.798], [2.428, 2.964, 2.934], [2.631, 0.18, 2.973], [5.646, 8.234, 10.444], [7.958, 6.886, 6.75], [10.439, 3.74, 9.606], [8.558, 0.43, 3.553], [6.531, 3.875, 8.215], [5.453, 0.787, 6.66], [9.052, 4.854, 7.482], [9.795, 4.793, 1.434], [9.042, 8.5, 4.77], [2.105, 5.069, 0.256], [0.444, 2.05, 0.862], [4.756, 9.564, 2.084], [2.783, 10.365, 5.43], [0.241, 1.063, 3.099], [7.713, 3.595, 10.308], [0.623, 0.664, 9.208], [0.931, 9.621, 7.052], [0.87, 3.1, 7.123], [7.914, 4.767, 3.781], [1.925, 5.272, 8.047], [9.187, 9.467, 8.464], [5.308, 3.31, 4.771], [8.329, 2.522, 1.776], [1.008, 7.302, 1.07], [6.529, 8.956, 4.399], [10.461, 7.292, 7.448], [2.673, 2.849, 9.161], [0.211, 3.937, 3.963], [6.385, 5.225, 5.882], [3.675, 6.907, 1.444], [1.837, 5.596, 2.82], [7.929, 2.695, 5.679], [7.935, 0.065, 6.333], [8.937, 0.733, 0.002], [5.523, 2.933, 10.248], [9.934, 6.076, 5.234], [6.119, 1.426, 1.879]], "Si": [[5.341, 7.709, 8.878], [1.762, 4.199, 3.669], [1.29, 8.764, 0.235], [8.707, 1.453, 6.244], [3.101, 6.381, 7.624], [5.439, 0.089, 8.093], [2.279, 6.147, 1.39], [9.456, 6.287, 6.761], [0.009, 0.693, 0.064], [10.573, 8.787, 8.086]], "Y": [[2.027, 1.064, 7.606], [7.44, 6.84, 4.622]]}}, "run_times": ["melt and quench on the learned potential PET-MAD-S 1.6 (with VASP's single points, to correct its pressure), 6 runs (97 to 100 atoms): 3,266 to 5,805 s each on 4 vCPUs (AMD EPYC, Intel Xeon).", "r²SCAN+rVV10 relaxation in VASP, 6 runs (97 to 100 atoms): 222 to 500 s each on 16 vCPUs (AMD EPYC, Intel Xeon).", "r²SCAN response to a field in VASP, 4 runs (97 to 100 atoms): 670 to 1,412 s each on 16 vCPUs (AMD EPYC, Intel Xeon).", "r²SCAN+rVV10 force constants in VASP, 4 runs (97 to 100 atoms): 441 to 550 s each on 16 vCPUs (AMD EPYC, Intel Xeon).", "r²SCAN+rVV10 elastic constants in VASP, 6 runs (97 to 100 atoms): 521 to 1,017 s each on 16 vCPUs (AMD EPYC, Intel Xeon).", "HSE06 levels in VASP, 4 runs (97 to 100 atoms): 189 to 1,157 s each on 16 vCPUs (AMD EPYC, Intel Xeon).", "r²SCAN optical spectrum in VASP, 4 runs (97 to 100 atoms): 539 to 848 s each on 16 vCPUs (AMD EPYC, Intel Xeon)."]}